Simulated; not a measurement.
{"property": "formation energy and charge levels of a defect in a 2D semiconductor or insulator", "host": "monolayer InSe (GaSe type)", "formula": "InSe", "defect": "Zr on a site of In", "symbol": "Zr_In", "series": ["Atoms on a site of In, in monolayer InSe, with what is put in changing", "Monolayers with Zr on the site of a cation, with the host changing"], "method": "Plane-wave PAW DFT in our DFT code, on a free-standing monolayer that repeats only in its plane, with no symmetry and no vibrations. r²SCAN+rVV10 made 97 rough relaxations in a cell of 36 sites at one k-point, from different sites, remade bonds, random moves and net spins, and from the lowest neutral shapes among 120 relaxations in a learned potential. The search had no starts from the learned potential PET-MAD. In 3,051 other cases its starts gave a neutral form over 0.1 eV (4% of a typical gap) below the other first starts' in 1.0%, and such a form of another defect in 2.4%. That test covered only neutral states. r²SCAN+rVV10 relaxed the lowest few at each charge in the main cell of 144 sites at Γ, and HSE06, which has no dispersion here, relaxed the lowest few of those, and each charge's shape at the next. r²SCAN+rVV10 also tried HSE06's lowest. rev-vdW-DF2 relaxed only r²SCAN+rVV10's lowest, or failing that HSE06's. Each of these three functionals has its own lattice, which is held. Forces were brought under 0.025 eV/Å. The charges from −2 to +2 were tried. The screened hybrid is a single point on HSE06's structure. It is r²SCAN with a share of exact exchange that follows the sheet's calculated screening, from 14% at short range to 100% at long range. Spin–orbit coupling is only in the values that name it, which are single points with any moment along the normal. Each listed charge's lowest state in the main cell was tested by our DFT code's search for lower electronic states. A charged cell is corrected to a lone defect by our own form of the dielectric-slab correction (after Komsa and others, Phys. Rev. X 4, 031044), with r²SCAN+rVV10's static polarisabilities and the far atoms' potentials.", "lab_check_and_known_error": "This kind missed its lab check for levels, sites and ionisation energies, and passed it for the type of doping. The levels were measured by tunnelling in Mo and W dichalcogenides on substrates, while these sheets are free, and are themselves uncertain by 0.1 to 0.35 eV. With spin–orbit shifts added, HSE06's one-electron levels missed 21 measured depths by 0.30 eV on average (14% of the gap, against a mark of 10%), mostly by being shallower, and ordered 87% of clearly different pairs rightly. Its charge transition levels missed 12 by 0.29 eV (15%), the screened hybrid's by 0.27 (14%), and both ordered only 55% rightly. HSE06 had the measured type of doping in 24 of 26 cases, and the site, shape or spin in 10 of 14, some of them measured on thicker crystals, and two hosts' ionisation energies missed by 3% on average. Before doubtful measurements were set aside those were 25 of 29, 10 of 15 and, for three hosts, 6%. No formation energy was checked against a measurement. In r²SCAN+rVV10, and mostly in Mo and W dichalcogenides, a cell about twice as large moved formation energies and levels by 0.02 eV on average (under 1% of the mean energy or gap), though a shallow carrier's can move by 0.2. In that functional VASP repeated 49 formation energies to 0.02 eV on average (0.7% of their mean size), and 99 levels to under 0.01 eV (0.3% of the gap). In 59 cases from across this kind, a search with three times the starts found an HSE06 state that was over 0.1 eV lower (4% of a typical gap) at 10 of 195 charges, by up to 0.85 eV, though at none in a Mo or W dichalcogenide.", "definitions": "A defect counts as named while its guests stay near their sites and no other atom leaves its own by most of a bond. Other defects of the same atoms, such as swaps, weren't searched in full. Charge transition levels are thermodynamic, between the lowest shapes and spins found at each charge, and include the weakly screened energy of charging a sheet in vacuum. Of the band gaps, only the screened hybrid's and G₀W₀'s have that energy too, so a level just beyond another method's edge (a negative depth) can be inside a free sheet's gap. The screened hybrid's depths can be a few tenths of an eV too large, as its gap is mostly wider than G₀W₀'s and lacks spin–orbit coupling. A substrate or a dielectric would narrow the gap, and make donors and acceptors shallower. A carrier spreads over the cell if its mean weight on the outer half of the atoms is over 60% of that on all. A charge that is only such a carrier isn't counted, and a method that doesn't hold a charge has no value for its levels. A defect that is positive at mid-gap acts as a donor, and one that is negative as an acceptor, while a neutral one may still be a deep trap. There two charges are given where a level lies within 0.1 eV, and a neutral defect's spread carrier counts as given up. The screening length is 2π times the in-plane polarisability. One-electron levels are Kohn–Sham eigenvalues above that method's valence band, aligned by the far atoms with no charge correction. They're among the ten bands on either side of the last filled one, less those that spread over the cell. Without spin or spin–orbit coupling each holds two electrons. HSE06's solid reservoirs have r²SCAN+rVV10's cells, which are scaled to its own minimum unless they hold layers, chains or molecules. In a limit that is rich in one of the host's elements, the monolayer sets the other's, and no further compound is considered. A method in which the monolayer is unstable against its elements has no such limits. Heights count from the bent sheet, and nearest atoms are in Å from the defect's middle, with z along the normal. Moments are Hirshfeld's. A small v is a vacancy.", "notes": ["In r²SCAN+rVV10 the level to the charge +2 lies well inside the valence band, and isn't listed.", "In r²SCAN+rVV10 the level to the charge -2 lies well inside the conduction band, and isn't listed."], "host_values": {"lattice_constants_Å": {"HSE06": [4.039], "r²SCAN+rVV10": [4.007], "rev-vdW-DF2": [4.049]}, "bonds_in_HSE06_Å": {"In–Se": [2.65], "In–In": [2.8]}, "band_gap_eV": {"HSE06": 2.27, "screened hybrid": 3.18, "r²SCAN+rVV10": 2.07, "rev-vdW-DF2": 1.46, "r²SCAN+rVV10 with spin–orbit coupling": 2.05, "G₀W₀ from r²SCAN, on HSE06's structure": 3.02}, "valence_band_from_the_vacuum_eV": {"HSE06": -6.43, "screened hybrid": -6.95, "r²SCAN+rVV10": -6.27, "rev-vdW-DF2": -6.16, "r²SCAN+rVV10 with spin–orbit coupling": -6.24}, "static_screening_length_in_r²SCAN+rVV10_Å": 40.1, "carriers_trapped_by_the_perfect_sheet": {"about": "In the same cells and methods, the sheet with no defect was searched for a pair of holes or of electrons that traps itself, from joined atoms and broken bonds, and in HSE06 for a single carrier, from a few distortions. A positive depth means that they are lower trapped than in the band, and a negative one that the state is metastable. No barrier to trapping was calculated, and none of this was checked against a measurement.", "states": [{"carriers": "a hole", "structure_in_HSE06": "No bond is made or broken. The largest moment is 0.09 μB, on Se.", "transition": "(+1/0)", "above_the_valence_band_eV": {"HSE06": -0.24, "screened hybrid": 0.2}}, {"carriers": "two holes", "structure_in_HSE06": "One In lies 1.09 Å outwards from a site of In, with 3 Se at 2.52 Å. One In lies 1.09 Å outwards from a site of In, with 3 Se at 2.52 Å. Those two sites are 2.80 Å apart, one above the other.", "transition": "(+2/0)", "above_the_valence_band_eV": {"HSE06": -0.41, "screened hybrid": -0.05, "r²SCAN+rVV10": -0.74}}]}, "formation_energy_eV_per_formula_unit": {"HSE06": -1.29, "r²SCAN+rVV10": -1.2, "rev-vdW-DF2": -0.89}}, "formation_energy_when_neutral_eV": {"from hcp Zr and solid In (I4/mmm)": {"HSE06": 0.21, "r²SCAN+rVV10": 0.28, "rev-vdW-DF2": 0.27}, "on the two limits": "They are lower bounds, since a guest's own compounds with the host's elements may form first, which can raise them by several eV.", "In-rich, with Zr from hcp Zr": {"HSE06": 0.21, "r²SCAN+rVV10": 0.28, "rev-vdW-DF2": 0.27}, "Se-rich, with Zr from hcp Zr": {"HSE06": -1.08, "r²SCAN+rVV10": -0.92, "rev-vdW-DF2": -0.62}}, "charge_with_the_Fermi_level_at_mid_gap": {"HSE06": "+1", "screened hybrid": "+1", "r²SCAN+rVV10": "+1", "rev-vdW-DF2": "+1"}, "charges_stable_within_the_gap": {"HSE06": [1, 0], "screened hybrid": [1, 0, -1]}, "charge_transition_levels": [{"transition": "(+1/0)", "from_the_vacuum_eV": {"HSE06": -5.05, "screened hybrid": -5.13, "r²SCAN+rVV10": -5.06, "rev-vdW-DF2": -5.05, "r²SCAN+rVV10 with spin–orbit coupling": -5.06}, "above_the_valence_band_eV": {"HSE06": 1.39, "screened hybrid": 1.81, "r²SCAN+rVV10": 1.21, "rev-vdW-DF2": 1.11, "r²SCAN+rVV10 with spin–orbit coupling": 1.18}, "below_the_conduction_band_eV": {"HSE06": 0.88, "screened hybrid": 1.37, "r²SCAN+rVV10": 0.86, "rev-vdW-DF2": 0.35, "r²SCAN+rVV10 with spin–orbit coupling": 0.86}}, {"transition": "(0/-1)", "from_the_vacuum_eV": {"HSE06": -4.07, "screened hybrid": -4.05, "r²SCAN+rVV10": -4.16, "rev-vdW-DF2": -4.47, "r²SCAN+rVV10 with spin–orbit coupling": -4.16}, "above_the_valence_band_eV": {"HSE06": 2.37, "screened hybrid": 2.89, "r²SCAN+rVV10": 2.11, "rev-vdW-DF2": 1.69, "r²SCAN+rVV10 with spin–orbit coupling": 2.08}, "below_the_conduction_band_eV": {"HSE06": -0.1, "screened hybrid": 0.29, "r²SCAN+rVV10": -0.04, "rev-vdW-DF2": -0.23, "r²SCAN+rVV10 with spin–orbit coupling": -0.03}}], "agreement_of_the_methods": "HSE06, r²SCAN+rVV10 and rev-vdW-DF2 agree on the sign of the formation energy from the elements, and span 0.07 eV, or 25% of the largest. HSE06, screened hybrid, r²SCAN+rVV10 and rev-vdW-DF2 agree on its charge at mid-gap. From the vacuum, the 4 functionals' (+1/0) levels span 0.08 eV, or 4% of HSE06's gap. From the vacuum, the 4 functionals' (0/-1) levels span 0.42 eV, or 19% of HSE06's gap.", "states": [{"charge": 1, "method": "HSE06", "net_spin_μB": 0, "structure": "One Zr lies 0.48 Å outwards from a site of In, with 3 Se at 2.52 Å and 1 In at 3.01 Å.", "Bader_charges_e": ["Zr +1.83"], "one_electron_levels_in_the_gap_eV": {"HSE06": ["2.12 (×2): empty, 50% on Zr, 25% on In, 25% on Se"], "r²SCAN+rVV10 with spin–orbit coupling": ["1.63 (×2): empty", "1.67 (×2): empty"]}, "charge_correction_eV": 0.68, "nearest_atoms": ["Zr 0.00 0.00 1.88", "Se 2.09 -1.21 2.58", "Se -2.09 -1.21 2.58", "Se 0.00 2.42 2.58", "In 0.00 0.00 -1.13"]}, {"charge": 0, "method": "HSE06", "net_spin_μB": 1, "structure": "One Zr lies 0.48 Å outwards and 0.16 Å sideways from a site of In, with 3 Se at 2.58 (×2) and 2.63 Å and 1 In at 2.98 Å.", "largest_moments_μB": ["Zr 0.72", "In 0.06"], "Bader_charges_e": ["Zr +1.62"], "one_electron_levels_in_the_gap_eV": {"HSE06": ["1.30: up, filled, 59% on Zr, 22% on Se, 19% on In"], "r²SCAN+rVV10 with spin–orbit coupling": ["1.38: filled"]}, "nearest_atoms": ["Zr 0.00 0.00 1.92", "In 0.00 0.12 -1.06", "Se -2.18 -1.08 2.76", "Se 2.19 -1.07 2.76", "Se 0.00 2.51 2.71", "In -2.02 -3.38 1.37", "In 2.03 -3.38 1.37", "In -2.02 3.65 1.39", "In 2.03 3.65 1.39"]}, {"charge": -1, "method": "HSE06", "net_spin_μB": 0, "structure": "One Zr lies 0.58 Å outwards and 0.52 Å sideways from a site of In, with 3 Se at 2.48, 2.61 and 2.68 Å and 3 In at 3.03, 3.09 and 3.73 Å. Of the host's atoms, these have drawn apart: In–Se from 2.65 to 3.35 Å. The sheet bends by 0.2 Å across the cell.", "Bader_charges_e": ["Zr +1.72"], "one_electron_levels_in_the_gap_eV": {"HSE06": ["0.06: filled, 66% on Se, 34% on In", "0.21: filled, 62% on Se, 34% on In", "1.21: filled, 44% on In, 38% on Se, 18% on Zr"], "r²SCAN+rVV10 with spin–orbit coupling": ["0.06 (×2): filled", "0.22 (×2): filled", "1.20 (×2): filled"]}, "charge_correction_eV": 0.68, "nearest_atoms": ["Zr 0.00 0.00 2.09", "In -0.12 0.30 -0.92", "Se -0.29 2.63 2.51", "Se 2.01 -0.32 3.52", "Se -2.35 -0.88 2.79", "In 1.29 -2.68 1.25", "In 3.67 0.45 1.58", "In -4.31 0.42 1.46", "In -2.32 -3.21 1.41", "In -2.32 3.90 1.38", "In 1.77 3.92 1.42"], "next_states_found": [{"higher_by_eV": {"HSE06": 0.21}, "net_spin_μB": 2, "structure": "One Zr lies 0.52 Å outwards and 0.46 Å sideways from a site of In, with 3 Se at 2.54 and 2.66 (×2) Å and 3 In at 2.96 and 3.53 (×2) Å."}]}], "lowest_neutral_shapes_of_the_search": [{"method": "r²SCAN+rVV10, roughly, in the small cell", "above_the_lowest_eV": 0.0, "net_spin_μB": 1, "structure": "One Zr lies 0.46 Å outwards and 0.27 Å sideways from a site of In, with 3 Se at 2.56 (×2) and 2.63 Å and 1 In at 2.95 Å."}, {"method": "r²SCAN+rVV10, roughly, in the small cell", "above_the_lowest_eV": 0.43, "net_spin_μB": 1, "structure": "One Se lies 1.40 Å inwards and 0.44 Å sideways from a site of Se, with 3 In at 2.68, 2.70 and 2.80 Å and 1 Zr at 2.89 Å. One Zr lies 0.09 Å inwards and 0.43 Å sideways from a site of In, with 4 Se at 2.64 (×3) and 2.89 Å and 1 In at 2.92 Å. Those two sites are 4.67 Å apart."}, {"method": "r²SCAN+rVV10, roughly, in the small cell", "above_the_lowest_eV": 0.97, "net_spin_μB": 1, "structure": "One In lies 0.11 Å outwards and 1.35 Å sideways from a site of In, with 3 Se at 2.52 and 2.88 (×2) Å, 1 Zr at 2.77 Å and 2 In at 3.09 and 3.18 Å. One Zr lies 0.85 Å inwards and 0.42 Å sideways from a site of In, with 5 Se at 2.67, 2.73, 2.77, 2.89 and 2.96 Å and 1 In at 2.77 Å. Around a taken site of In, Se–Se has closed from 4.01 to 3.37 Å. Those two sites are 2.78 Å apart, one above the other. The sheet bends by 0.2 Å across the cell."}], "run_times": ["r²SCAN+rVV10 single point in our DFT code (36 atoms): 12 s on 4 vCPUs (AMD EPYC).", "r²SCAN+rVV10 rough relaxations of the search, up to eight in turn, in our DFT code, 22 runs (36 atoms): 74 to 1,759 s each on 4 vCPUs (AMD EPYC 9755).", "relaxations with a learned potential, and not DFT (36 atoms): 2 s on one shared H100.", "r²SCAN+rVV10 single point in our DFT code, 5 runs (144 atoms): 79 to 385 s each on 16 vCPUs (AMD EPYC, AMD EPYC 9755).", "r²SCAN+rVV10 relaxation in our DFT code, 9 runs (144 atoms): 263 to 749 s each on 16 vCPUs (AMD EPYC 9755, Intel Xeon 6975P-C).", "HSE06 single point in our DFT code (144 atoms): 15 s on one H200.", "HSE06 relaxation in our DFT code, 10 runs (144 atoms): 18 to 43 s each on one H100.", "r²SCAN+rVV10 relaxation in our DFT code, in which at least one calculation stopped for want of memory, 3 runs (144 atoms): 494 to 594 s each on 16 vCPUs (AMD EPYC 9755, Intel Xeon 6975P-C).", "r²SCAN+rVV10 relaxation in our DFT code, 3 runs (144 atoms): 21 to 24 s each on one H100.", "HSE06 search for a lower electronic state in our DFT code, 3 runs (144 atoms): 60 to 87 s each on one H100.", "r²SCAN+rVV10 search for a lower electronic state in our DFT code, 3 runs (144 atoms): 1,061 to 1,240 s each on 16 vCPUs (AMD EPYC 9755).", "screened hybrid single point in our DFT code (144 atoms): 53 s on one H200.", "screened hybrid single point with a search for a lower electronic state in our DFT code, 3 runs (144 atoms): 77 to 260 s each on one H100.", "rev-vdW-DF2 single point in our DFT code (144 atoms): 48 s on 16 vCPUs (AMD EPYC).", "rev-vdW-DF2 relaxation with a search for a lower electronic state in our DFT code, 3 runs (144 atoms): 187 to 580 s each on 16 vCPUs (AMD EPYC 9755, Intel Xeon 6975P-C).", "r²SCAN+rVV10 spin–orbit single point in our DFT code (144 atoms): 18 s on one H200.", "r²SCAN+rVV10 spin–orbit single point with a search for a lower electronic state in our DFT code, 3 runs (144 atoms): 33 to 79 s each on one H100."]}